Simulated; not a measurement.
{"formula": "Ca2YSn9", "space_group": "P4/mmm", "property": "relaxed structure and formation energy", "method": {"name": "r²SCAN", "program": "dft", "known_error": "On alloys and other crystals with few anions or none in our tests, it missed measured formation enthalpies by 0.05 eV per atom and volumes by 1.5% on average. Its competing phases and elements may have used any of our builds. Put on one zero, their energies agreed within 0.13 meV per atom in nine of ten, but about one magnetic run in fifty ended in another state."}, "notes": ["A learned potential took the relaxation's first steps, and DFT finished it. No distortion of lower symmetry was looked for, except any that an order of spins or orbitals brings, so the crystal may be unstable against one.", "The values with spin–orbit coupling rest on a further run, with no atom moved. All the others leave it out.", "The hull is built from a list of measured and predicted phases of these elements, in the same method. Most of those were relaxed by a learned potential and then loosely by DFT, which in a few left the potential's cell as it was.", "In our tests the cohesive energies of 22 transition metals missed by 0.4 eV per atom on average, and a compound carries its elements' errors in proportion.", "The states at the Fermi level are averaged over about 0.1 eV.", "A label such as Sn1 counts that element's sites, in the structure's order.", "Our list of phases has no other structure of this formula, so none was compared.", "r²SCAN puts grey tin, the reference for Sn, about 0.1 eV per atom too far below white tin, the metal (against the real difference in Mehl et al., arXiv:2010.07168). So a metal's formation energy can be about 0.1 eV too high for each Sn atom, as our fit to measured intermetallics also finds, with a wide scatter. That changes its energy above the hull only where elemental Sn is a competing phase."], "values": {"formation_energy_eV_per_atom": -0.379, "energy_above_hull_meV_per_atom": 55, "cohesive_energy_eV_per_atom": 3.52, "band_gap_eV": 0.0, "states_at_fermi_level_per_eV_per_atom": 0.38, "unenhanced_sommerfeld_coefficient_mJ_per_K2_per_mol_of_atoms": 0.9, "density_g_per_cm3": 6.52, "volume_Å3_per_atom": 26.27, "magnetic_order": "none", "formation_energy_with_spin_orbit_eV_per_atom": -0.378, "band_gap_with_spin_orbit_eV": 0.0, "states_at_fermi_level_with_spin_orbit_per_eV_per_atom": 0.39, "dimensions_of_bonding": 3, "is_polar": false, "nearest_neighbours_Å": {"Sn–Sn": 3.32, "Ca–Sn": 3.33, "Y–Sn": 3.33}, "neighbours": {"Ca": "12 Sn (4 at 3.33, 4 at 3.34 and 4 at 3.35 Å) [cuboctahedron]", "Y": "12 Sn (8 at 3.33 and 4 at 3.34 Å) [cuboctahedron]", "Sn1": "8 Sn at 3.33 Å and 4 Y at 3.34 Å", "Sn2": "8 Sn (4 at 3.32 and 4 at 3.34 Å) and 4 Ca at 3.35 Å", "Sn3": "8 Sn (4 at 3.32 and 4 at 3.36 Å) and 4 Ca at 3.34 Å", "Sn4": "2 Ca at 3.33 Å, 2 Y at 3.33 Å and 8 Sn (2 at 3.33, 4 at 3.34 and 2 at 3.36 Å) [cuboctahedron]"}, "lowest_mixture_of_other_formulas": [{"formula": "CaSn2", "space_group": "R-3m", "share_of_atoms": 0.5, "formation_energy_eV_per_atom": -0.548, "structure_is_by_analogy": true}, {"formula": "Y2Sn5", "space_group": "Pmmn", "share_of_atoms": 0.292, "formation_energy_eV_per_atom": -0.549, "structure_is_by_analogy": true}, {"formula": "Sn", "share_of_atoms": 0.208}], "energy_above_that_mixture_meV_per_atom": 55}, "structure": {"cell": {"a": 4.719, "c": 14.155}, "sites": [["Ca", "2g", 0, 0, 0.3318], ["Y", "1a", 0, 0, 0], ["Sn", "1c", 0.5, 0.5, 0], ["Sn", "2e", 0, 0.5, 0.5], ["Sn", "2h", 0.5, 0.5, 0.3346], ["Sn", "4i", 0, 0.5, 0.1659]], "relaxed_in": "r²SCAN", "before_relaxation": {"source": "a calculated one from the Alexandria database", "space_group": "P4/mmm", "cell": {"a": 4.746, "c": 14.237}, "sites": [["Ca", "2g", 0, 0, 0.3316], ["Y", "1a", 0, 0, 0], ["Sn", "1c", 0.5, 0.5, 0], ["Sn", "2e", 0, 0.5, 0.5], ["Sn", "2h", 0.5, 0.5, 0.333], ["Sn", "4i", 0, 0.5, 0.1653]]}}, "notes_on_the_results": {"notes": ["The formation energy is relative to fcc Ca, hcp Y (ferromagnetic in r²SCAN, unlike the real metal; the moments lower that metal by about 40 meV per Y atom) and grey Sn.", "The relaxed crystal is itself among the listed phases, one from Alexandria.", "No moments survive from a start with parallel spins."]}, "run_times": {"relaxation_and_ground_state": ["The learned potential PET-MAD, first guess at the structure, which DFT may not use (12 atoms): 23 s on 4 vCPUs (Intel Xeon).", "r²SCAN single point, 4 runs (12 atoms): from 12 s (128 k-points, light settings) to 25 s (288 k-points) on 4 vCPUs, summing to 71 s.", "r²SCAN relaxation (12 atoms, 128 k-points, 4 steps): 10 s on 16 vCPUs (AMD EPYC).", "r²SCAN single point with band energies (12 atoms, 144 k-points, bands at 102 k-points): 12 s on 16 vCPUs (AMD EPYC).", "r²SCAN single point with density of states (12 atoms, 72 k-points, 576-point k-mesh for the density of states): 10 s on 16 vCPUs (AMD EPYC).", "r²SCAN+SOC single point with density of states (12 atoms, 72 k-points, 576-point k-mesh for the density of states): 31 s on 16 vCPUs (AMD EPYC).", "Together these used 23 vCPU-minutes."]}}